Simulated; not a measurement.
{"property": "capture of carriers at a defect's level", "host": "β-Si₃N₄", "formula": "Si3N4", "space_group": "P6_3/m", "defect": "B on a site of Si next to O on a site of N", "symbol": "B_Si–O_N", "level": "(-1/-2)", "lies_on": "site 2 of N's 2 kinds (3 Si at a mean 1.74 Å in the crystal)", "method": "Every value is calculated by DFT, and not measured, in our plane-wave PAW DFT code. Each is under its method's name: the screened hybrid HSE06; DD-r²SCAN, which is r²SCAN with a share of 1/ε∞ = 0.248 of unscreened exact exchange; the middle-range hybrid HISS; or plain r²SCAN, whose gap is too narrow. The cell has 168 sites, on r²SCAN's lattice, with one mean-value k-point and smooth cutoffs centred on 510 eV (HSE06 and HISS) and 540 eV (DD-r²SCAN and r²SCAN). Each charge's start came from a search of many sites, shapes and spins in r²SCAN and HSE06, on an earlier build. HSE06 relaxed those starts. To find two states that a downhill path joins, one charge's structure is then given the other charge and relaxed. Each method relaxed both states at those spins, and followed each along the line through the minima, with closed shells kept unpolarised. Lower electronic states were searched for at both minima's structures, and not at the other points. The points take a looser SCF tolerance than the default, which moved a test's energy by under 0.2 meV. Where the carrier leaves its orbital on the defect, the difference of the two curves is extended as a straight line. Levels have Kumagai and Oba's correction (Phys. Rev. B 89, 195205), and count from that method's own band edges. The ions beyond the cell are added, as a second vibration that a point charge displaces, to the relaxation energies, Huang–Rhys factors, light, barriers and cross-sections. Cross-sections follow Alkauskas, Yan and Van de Walle (Phys. Rev. B 90, 075202), on each method's anharmonic curves. All take HSE06's electron–phonon coupling with the bands within 26 meV of the edge, uncorrected for the cell's charge, and a point charge's Sommerfeld factor at HSE06's harmonic mean mass. That analysis is by our own code. There is no spin–orbit coupling, dispersion term, vibrational entropy or narrowing of the gap by vibrations.", "lab_check": {"result": "This kind missed most of the marks that were set before it was compared with measurements. Only its levels passed. The figures are HSE06's, mostly for Si, Ge and GaN, and no gate oxide or silicon nitride was checked.", "levels": "Passed in HSE06 and DD-r²SCAN, and missed in the other two. 55 of 57 were found, and missed by 0.13 eV on average (10% of the gap), and by up to 0.67. DD-r²SCAN's missed by 0.13, HISS's by 0.18 and r²SCAN's by 0.28. Differences within a host missed by 0.14 eV, which is 90% of their mean size, though those over 0.2 eV had the right sign in 93% of pairs. The only three in oxides (Ga₂O₃ and ZnO) were all about 0.4 eV too shallow (34 to 71% of their depth). HSE06's gaps of GaN and AlN are 8% too narrow, and the other hybrids' 5 to 16% too wide. Oxides' gaps may be further off.", "relaxation_energies": "Missed. 20 were too large by 0.17 eV on average (53% of the measured mean), as an offset and not a factor, and the other hybrids' were larger still. In GaN about 0.07 eV of that comes from how the measured ones are defined. Changes within a host were good to 28%, and those over 0.1 eV had the right sign in 96% of pairs. Ten phonon energies were 37% too low, largely as they leave out the ions beyond the cell.", "light": "Missed. All 16 energies were too low, by 0.45 eV on average (17%; DD-r²SCAN's missed by 12% and HISS's by 11%) and by up to 1.3 in ZnO, though changes over 0.2 eV within a host all had the right sign. Ten widths in GaN were within 11% on average, but their order was unreliable.", "cross_sections": "Missed badly. 30 of 44 got a value. The 16 that release under three times their relaxation energy were off by a median factor of 10, and by up to 10⁵. The other 14 were off by a median factor of about 6,000, and by up to 10¹⁰ or more, nearly all too low, as were all 7 at attractive centres.", "barriers": "Missed. The cross-sections' own had a value for only 11, which missed by 0.02 eV on average, or as much as their size. Of the 16 classical barriers on the curves, 8 were under 0.1 eV, and the rest were 0.12 to 2.3 eV. So a high barrier or a small cross-section here doesn't show that the real capture is slow."}, "known_error": "A random sample, of 69 levels of 25 defects, was repeated in HSE06 in a cell about twice as large, at one k-point. In gaps over 2 eV the levels moved by 0.3% of the gap on average, the relaxation energies by 1.5% of their mean and the barriers by 5% of theirs. In narrower gaps those were 1.3%, 7% and 27%, the last mostly in a few cases. Cross-sections typically moved under twofold, but at worst by over 10⁵ (in Ge). By the later, fuller set of those repeats, about one in nine distances between the minima, and one in seven Huang–Rhys factors, moved by 10% or more. Searching 26 crossings in all coordinates changed their barriers by about 20% of their mean, and lowered 5 by over 0.1 eV. In a small cell, VASP's HSE06 repeated 172 sums of the two relaxation energies to 0.3% of their mean in the wider gaps, and to 0.5% in the narrower. In one more it ended in another electronic state, and was 55% higher. A barrier that rests on an extended curve is rough. Searching 61 defects again, with three times the random moves, found a lower state at 7 of their 183 stable charges (4%).", "definitions": "Q is the mass-weighted distance along the straight line from the higher charge's minimum (x = 0) to the lower's (x = 1). A charge's relaxation energy is its energy at the other's structure above its own minimum. Its phonon energy is from the cell's curvature along Q about that minimum, and its Huang–Rhys factor counts the phonons in its relaxation. A barrier on the curves is the least classical energy at which the two states meet, with the carrier at its band's edge. Tunnelling or a crossing off the line can make a real activation energy far lower, and a repulsive centre's field adds to it. Marcus's is (released − λ)²/4λ, for the mean relaxation energy λ, where the two are within twofold. A capture is inverted if it releases more than the final charge's relaxation energy. Light's energies are vertical ones, between the level and that band's edge. They're given where they lie in the gap and both charges keep the carrier on the defect, and don't show that it glows. A width is at half height, for a Gaussian. It takes one vibration along the line for all those in the cell, and so is narrower than they would give wherever soft and stiff ones both take part. A cross-section is for direct capture by many phonons alone, into one final structure, and is the coefficient over √(3kT/m), with the density-of-states mass. It leaves out capture through excited or hydrogen-like states, other vibrations, Auger capture and light, so a real one can be far larger. The carrier is taken to be in its band, though many oxides trap holes by themselves. A host's atom between the sites, with an empty site beside it, has sometimes just swung aside by about 1 Å, with its bonds whole. A small v is a vacancy.", "notes_with_values_in_HSE06_unless_they_name_another_method": ["Some of these results are doubtful; see the notes after them."], "band_gap_eV": {"HSE06": 5.77, "DD-r²SCAN": 6.95, "HISS": 6.62, "r²SCAN": 4.99}, "level_above_valence_band_eV": {"HSE06": 4.07, "DD-r²SCAN": 4.8, "HISS": 4.73, "r²SCAN": 3.55}, "distance_between_the_minima_u½Å": {"HSE06": 2.08, "DD-r²SCAN": 2.05, "HISS": 2.1, "r²SCAN": 2.06}, "longest_move_of_an_atom_Å": {"HSE06": 0.21, "DD-r²SCAN": 0.21, "HISS": 0.21, "r²SCAN": 0.21}, "part_of_each_relaxation_energy_from_ions_beyond_the_cell_eV": 0.21, "states": [{"charge": -1, "net_spin_μB": 1, "structure_in_HSE06": "One B lies on a 4-fold site of Si, with 1 O at 1.56 Å and 3 N at 1.57 to 1.58 Å. One O lies 0.36 Å from a 3-fold site of N, with 1 B at 1.56 Å and 2 Si at 1.77 to 1.85 Å. Those two atoms are 1.56 Å apart.", "relaxation_energy_eV": {"HSE06": 1.73, "DD-r²SCAN": 1.83, "HISS": 1.89, "r²SCAN": 1.71}, "phonon_energy_meV": {"HSE06": 50, "DD-r²SCAN": 53, "HISS": 52, "r²SCAN": 50}, "Huang_Rhys_factor": {"HSE06": 32.0, "DD-r²SCAN": 32.0, "HISS": 34.0, "r²SCAN": 32.0}}, {"charge": -2, "net_spin_μB": 0, "structure_in_HSE06": "One B lies on a 4-fold site of Si, with 1 O at 1.43 Å and 3 N at 1.58 to 1.60 Å. One O lies 0.56 Å from a 3-fold site of N, with 1 B at 1.43 Å and 2 Si at 1.81 to 1.92 Å. Those two atoms are 1.43 Å apart. Of the host's other atoms, these have drawn together: Si–Si from 3.05 to 2.38 Å.", "relaxation_energy_eV": {"HSE06": 1.7, "DD-r²SCAN": 1.78, "HISS": 1.84, "r²SCAN": 1.65}, "phonon_energy_meV": {"HSE06": 62, "DD-r²SCAN": 64, "HISS": 64, "r²SCAN": 62}, "Huang_Rhys_factor": {"HSE06": 26.0, "DD-r²SCAN": 26.0, "HISS": 27.0, "r²SCAN": 25.0}}], "electron_capture": {"reaction": "B_Si–O_N(-1) + e⁻ → B_Si–O_N(-2)", "centre": "repulsive", "energy_released_eV": {"HSE06": 1.69, "DD-r²SCAN": 2.15, "HISS": 1.9, "r²SCAN": 1.44}, "barrier_on_the_curves_eV": {"HSE06": 0.0, "DD-r²SCAN": 0.03, "HISS": 0.0, "r²SCAN": 0.01}, "Marcus's_barrier_eV": {"HSE06": 0.0, "DD-r²SCAN": 0.02, "HISS": 0.0, "r²SCAN": 0.01}, "emitted_light_eV": {"DD-r²SCAN": 0.37, "HISS": 0.06}, "absorbed_light_that_frees_the_carrier_eV": {"HSE06": 3.43, "DD-r²SCAN": 3.98, "HISS": 3.78, "r²SCAN": 3.15}, "direct_multiphonon_cross_section_at_300_K_cm²": {"HSE06": 3.6e-17, "DD-r²SCAN": 2.1e-17, "HISS": 3.6e-17, "r²SCAN": 2.7e-17}, "its_range_among_the_hybrids_in_decades": 0.2, "in_HSE06": {"coupling_eV_per_u½Å": 0.054, "coupling_taken_at": "B_Si–O_N(-2)", "Sommerfeld_factor_at_300_K": 0.0019, "coefficient_at_300_K_cm³_per_s": 5e-10, "cross_section_cm²": {"150 K": 6e-18, "450 K": 7.6e-17}, "its_activation_energy_near_300_K_eV": 0.05}}, "hole_capture": {"reaction": "B_Si–O_N(-2) + h⁺ → B_Si–O_N(-1)", "centre": "attractive", "energy_released_eV": {"HSE06": 4.07, "DD-r²SCAN": 4.8, "HISS": 4.73, "r²SCAN": 3.55}, "barrier_rests_on_an_extended_curve_in": "HSE06, DD-r²SCAN, HISS and r²SCAN", "Marcus's_barrier_eV": {"HSE06": 0.81, "DD-r²SCAN": 1.25, "HISS": 1.1, "r²SCAN": 0.52}, "emitted_light_eV": {"HSE06": 2.34, "DD-r²SCAN": 2.97, "HISS": 2.84, "r²SCAN": 1.84}, "its_width_at_0_K_eV": {"HSE06": 0.77, "DD-r²SCAN": 0.81, "HISS": 0.82, "r²SCAN": 0.77}, "absorbed_light_that_frees_the_carrier_eV": {"DD-r²SCAN": 6.58, "HISS": 6.57}, "doubts_on_the_cross_section": "An attractive centre often captures much faster through its hydrogen-like states.", "direct_multiphonon_cross_section_at_300_K_cm²": {"HSE06": 2.4e-20, "DD-r²SCAN": 2e-23, "HISS": 2.1e-22, "r²SCAN": 5.4e-18}, "its_range_among_the_hybrids_in_decades": 3.1, "in_HSE06": {"coupling_eV_per_u½Å": 0.037, "coupling_taken_at": "B_Si–O_N(-1)", "Sommerfeld_factor_at_300_K": 41.0, "coefficient_at_300_K_cm³_per_s": 2.8e-13, "cross_section_cm²": {"150 K": 1.9e-20, "450 K": 6.6e-20}, "its_activation_energy_near_300_K_eV": 0.04}}, "agreement_between_methods": {"the_level_lies": {"in the gap's upper half": "HSE06, DD-r²SCAN, HISS and r²SCAN"}, "the_lower_barrier_on_the_curves_is": {"the electron's": "HSE06, DD-r²SCAN, HISS and r²SCAN"}, "the_electron's_capture_is": {"not inverted": "HSE06 and r²SCAN", "inverted": "DD-r²SCAN and HISS"}, "the_hole's_capture_is": {"inverted": "HSE06, DD-r²SCAN, HISS and r²SCAN"}, "range_of_λ_among_the_hybrids_as_percent_of_its_mean": 8}, "atoms_in_HSE06": {"orbital_that_takes_the_carrier": "By Löwdin's projections at x = 0.5 and one k-point, which can make like atoms differ, it has 30% on Si2 (mostly p), 21% on Si1 (mostly p), 13% on O1 (mostly p), 8% on N6 (mostly p) and 7% on N7 (mostly p), and 3% on the half of the atoms that is furthest from the defect.", "bonds_and_near_distances_that_change_most_Å_from_-1_to_-2": ["Si2–Si1 2.730 → 2.379", "B1–O1 1.562 → 1.435", "Si1–N4 1.770 → 1.871", "Si2–O1 1.854 → 1.918", "Si2–N5 1.775 → 1.838", "N6–Si1 1.758 → 1.821"], "columns": "atom | place at x = 0, in Å from the defect's middle | move to x = 1, in Å | moments at x = 0 and 1, in μB | Bader charges likewise", "nearest_atoms": ["B1 | 0.02 -0.45 -0.64 | 0.03 -0.03 -0.06 | 0.03 0.00 | 2.29 2.31", "O1 | -0.02 0.45 0.64 | 0.08 -0.09 -0.17 | 0.14 0.00 | -1.75 -1.69", "N1 | 1.32 -1.32 -0.54 | 0.03 -0.05 -0.08 | 0.00 0.00 | -2.33 -2.33", "N2 | 0.01 0.50 -1.89 | 0.01 -0.02 -0.06 | 0.01 0.00 | -2.34 -2.34", "N3 | -1.28 -1.34 -0.53 | 0.01 -0.04 -0.03 | 0.00 0.00 | -2.33 -2.33", "Si1 | -0.15 2.17 1.02 | 0.02 -0.15 0.13 | 0.17 0.00 | 3.02 2.59", "Si2 | 0.07 -0.19 2.38 | -0.01 0.16 -0.03 | 0.27 0.00 | 2.78 2.32", "N4 | -1.01 2.70 -0.43 | 0.00 -0.06 0.05 | 0.00 0.00 | -2.38 -2.36", "N5 | -1.34 -1.27 2.39 | 0.01 0.04 -0.01 | 0.01 0.00 | -2.38 -2.37", "N6 | -1.04 2.75 2.42 | 0.00 0.13 0.06 | 0.07 0.00 | -2.41 -2.39", "N7 | 0.00 0.59 3.97 | -0.01 0.02 0.06 | 0.09 0.00 | -2.42 -2.41"]}, "curves_in_HSE06": {"columns": "x | Q in u½Å | the cell's energy in eV above its own minimum, of B_Si–O_N(-1) | of B_Si–O_N(-2). Brackets mark a point that the curve leaves out, as one charge's electrons are changing their state there or before it, and a dash one that wasn't obtained.", "points": ["-1.80 | -3.76 | 2.593 | –", "-1.17 | -2.44 | 1.321 | (3.905)", "-0.71 | -1.49 | 0.562 | (3.157)", "-0.32 | -0.66 | 0.122 | 2.280", "0.00 | 0.00 | 0.000 | 1.497", "0.25 | 0.52 | 0.085 | 0.919", "0.50 | 1.04 | 0.356 | 0.441", "0.75 | 1.56 | 0.832 | 0.118", "1.00 | 2.08 | 1.527 | 0.000", "1.28 | 2.66 | 2.560 | 0.164", "1.52 | 3.17 | 3.685 | 0.620", "1.77 | 3.69 | (4.766) | 1.420", "2.02 | 4.21 | – | 2.624"]}, "host_crystal": {"primitive_cell_Å": ["0.0000 0.0000 -2.9061", "3.8027 -6.5865 0.0000", "-7.6055 0.0000 0.0000"], "supercell_matrix": [[0, 2, 1], [0, 1, -1], [-4, -1, 0]], "nearest_image_Å": 13.2, "means_over_directions_in_r²SCAN": {"optical_permittivity": 4.02, "static_permittivity": 7.75, "mean_longitudinal_optical_phonon_meV": 130}, "masses_of_one_band_and_valley_in_HSE06": {"electron": {"density_of_states": 0.71, "harmonic_mean": 0.47}, "hole": {"density_of_states": 1.0, "harmonic_mean": 0.96}}}, "notes_on_the_results": {"notes_with_values_in_HSE06_unless_they_name_another_method": ["This B_Si–O_N(-1) lies 0.47 eV above the lowest that was found at that charge, and so is metastable. The level between the two charges' lowest states is at 4.54 eV from the valence band's edge.", "B_Si–O_N(-1) is never the lowest charge (a negative U), by at least 0.53 eV: 0 and -2 are equal at 5.08 eV from the valence band's edge, though their lowest states and its own aren't all on one kind of site.", "In the search for starts this pair at -2 lay above its separated parts at every Fermi level, so there it isn't bound, and would last only while they can't move."]}, "run_times": ["HSE06 relaxation and search for lower electronic states in our DFT code, 4 runs (168 atoms): 17 to 33 s each on one H100.", "HSE06 in our DFT code: both charges' relaxations, the points of both curves, and the searches for lower electronic states (168 atoms): 148 s on one H100.", "HSE06 relaxation of the perfect supercell, and band edges in the primitive cell, in our DFT code (168 atoms): 12 s on one H200.", "HSE06 electron–phonon couplings with the band edges in our DFT code (168 atoms): 124 s on one H100.", "DD-r²SCAN in our DFT code: both charges' relaxations, the points of both curves, and the searches for lower electronic states (168 atoms): 175 s on one H100.", "DD-r²SCAN relaxation of the perfect supercell, and band edges in the primitive cell, in our DFT code (168 atoms): 16 s on one H200.", "HISS in our DFT code: both charges' relaxations, the points of both curves, and the searches for lower electronic states (168 atoms): 179 s on one H100.", "HISS relaxation of the perfect supercell, and band edges in the primitive cell, in our DFT code (168 atoms): 27 s on one H200.", "r²SCAN in our DFT code: both charges' relaxations, the points of both curves, and the searches for lower electronic states (168 atoms): 517 s on 32 vCPUs (Intel Xeon 6975P-C).", "r²SCAN relaxation of the perfect supercell, and band edges in the primitive cell, in our DFT code (168 atoms): 9 s on 32 vCPUs (AMD EPYC)."]}